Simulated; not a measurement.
{"series": "Guests making the same hops into vacancies of amorphous Ta₅₀N₃₂O₁₈, in which only the guest changes", "guest": "Zr", "host": "amorphous Ta₅₀N₃₂O₁₈", "what": "One Zr atom on a site of Ta, hopping into a vacancy of that site's element beside it. A real glass needn't diffuse by vacancies, which can close up, above all when it's warm.", "method": "Plane-wave PAW DFT in our DFT code, in neutral cells at the host's own lattice, with a Gaussian smearing of 0.1 eV and no vibrational terms. r²SCAN relaxed the atoms to about 0.025 eV/Å, and ran climbing-image elastic bands to 0.06, at the one k-point (¼, ¼, ¼) and without the program's default test that a top has only one unstable direction. Its energies are single points with a search for lower electronic states, on a shifted 2×2×2 mesh, with a smooth cutoff centred on 540 eV, and are extrapolated to no smearing. PBEsol and RPBE have the same structures, scaled to the host's volume in that functional, with no relaxation or search of their own, so a very low barrier can come out negative. They start from r²SCAN's state, or for a foreign guest from V to Ni afresh, with a moment on it.", "search": "The learned potential PET-MAD-S 1.6 tried 24 random vacancies, each with up to three of its nearest like atoms. 22 stayed open at both ends of a hop with a barrier, and each took its easiest such hop. r²SCAN ran 12 of them for the host's own atom, and these are among those that it confirmed. So they aren't a fair sample of all its sites, and probably favour that atom over a guest. A guest starts from that atom's band. The potential also relaxed three bowed paths for it, and r²SCAN ran the lowest that went another way, if that was about as low. Other neighbours' hops, and the vacancy's way back round the guest, weren't tried.", "definitions": "The substitution energy is that of exchanging a host atom for the guest, with both elements as reservoirs. It and the binding count from any lower state to which the host relaxed once its atom was put back (host_settled_by_eV). A vacancy's formation energy is against its own element too. The binding is positive where the guest makes the vacancy cheaper to form. The barrier is the path's top over its start. The activation over the host's own atom is the guest's barrier, less that atom's on the same hop and less the binding. An element's reference is its crystal, relaxed in each functional: hexagonal close-packed Zr; body-centred cubic Ta. A rate is (kT/h) exp(−barrier/kT), with that prefactor assumed, for a guest that is already at the start. It ignores the hop back, and so is no rate of diffusion. Neighbours lie within 0.45 Å of the sum of the two covalent radii. Charges and volumes are Bader's, and are null where the program warned of unstable basins at or beside the guest, and for Be, whose charges proved erratic. Moments are Hirshfeld's, and in a host that is otherwise no magnet a small one on the cell alone may be an artefact. atoms_near lists those within 3.6 Å of the guest, by their x, y and z from it in Å. band is at the one k-point, and gives each image's distance of the guest from its start in Å, and its energy in eV. Of the other bands, an unfinished one was usually stopped as too high, so its top is no saddle, and one to no well ends under 0.05 eV below its top. band's_warnings are the program's own codes. estimated_change_at_a_relaxed_volume_eV comes from the pressures and the bulk modulus, and isn't included in any value.", "lab_check": "This sort of host hasn't been checked. In metallic glasses, changes between guests in the main method's mean activation over the host's own atom missed those in measured activation energies of diffusion by 105% of their size.", "known_errors": "Sites differ, and one guest's barriers in one host scatter by a median 60% of their mean. A missed path leaves a barrier too high. Twice as many bowed paths from another seed moved 48 barriers by a mean of 0.000 eV (0.0% of their mean size). Going from the one k-point to the mesh moved 1309 barriers of voids and vacancies by a mean of 0.05 eV (5% of their mean size), and a 3×3×3 mesh then moved 16 voids' barriers by a mean of 0.02 eV (1% of their mean size). VASP's r²SCAN, on the same structures, differed from 23 barriers by a mean of 0.005 eV (0.5% of their mean size). The test of a top's order left 13 voids' barriers unchanged, 12 of them in metallic glasses. Three more, in trial cells of nitrides, gave no comparison, as the repeat found a lower start. No larger cell was tried.", "the_host": {"cells": "3 periodic cells with no surface, chosen from four or five for a low energy and no strong Bragg peak, though so small a cell can be partly ordered or demixed. Learned potentials quenched them from the melt (NEP89, under 1 GPa, at about 100 and 600 K/ps; PET-MAD-S 1.6 at about 300 K/ps), with springs to keep hot anions from pairing. The learned PET-MAD-S 1.6 annealed each briefly and kept whichever of 410 or more local disturbances, swaps of unlike atoms among them, lowered it, and r²SCAN relaxed it to about zero stress. Such a glass can still settle further, and a deposited film can be more porous, less pure or crystalline.", "atoms_in_a_cell": {"N": 36, "O": 20, "Ta": 56}, "in_r²SCAN_without_spin": {"density_g_cm3": 13.16, "one_cell's_rough_bulk_modulus_GPa": 230, "states_at_the_Fermi_level_per_eV_and_atom": 0.28, "mean_Bader_charges_e": {"N": -1.71, "O": -1.29, "Ta": 1.56}}}, "over_the_hops": {"on_Ta_sites": {"substitution_energy_eV": {"count": 4, "mean": {"r²SCAN": -0.71, "PBEsol": -0.69, "RPBE": -0.67}, "r²SCAN's_range": [-1.11, -0.4], "r²SCAN's_standard_error": 0.15, "methods'_agreement_beyond_0.05_eV": {"on_each_member's_sign": {"agree": 4, "disagree": 0}, "on_each_pair's_order": {"agree": 6, "disagree": 0}}}, "binding_to_the_vacancy_eV": {"count": 4, "mean": {"r²SCAN": 0.38, "PBEsol": 0.34, "RPBE": 0.3}, "r²SCAN's_range": [0.03, 0.71], "r²SCAN's_standard_error": 0.14, "methods'_agreement_beyond_0.05_eV": {"on_each_member's_sign": {"agree": 3, "disagree": 1}, "on_each_pair's_order": {"agree": 5, "disagree": 0, "too_close_to_tell": 1}}}, "barrier_eV": {"count": 4, "mean": {"r²SCAN": 0.85, "PBEsol": 0.92, "RPBE": 0.8}, "r²SCAN's_range": [0.34, 1.37], "r²SCAN's_standard_error": 0.21, "methods'_agreement_beyond_0.05_eV": {"on_each_member's_sign": {"agree": 4, "disagree": 0}, "on_each_pair's_order": {"agree": 4, "disagree": 0, "too_close_to_tell": 2}}}, "activation_over_the_host's_own_atom_eV": {"count": 4, "mean": {"r²SCAN": -1.02, "PBEsol": -0.9, "RPBE": -0.96}, "r²SCAN's_range": [-1.22, -0.83], "r²SCAN's_standard_error": 0.08, "methods'_agreement_beyond_0.05_eV": {"on_each_member's_sign": {"agree": 4, "disagree": 0}, "on_each_pair's_order": {"agree": 5, "disagree": 0, "too_close_to_tell": 1}}}}}, "hops": [{"hop": 1, "cell": 1, "between_sites_of": "Ta", "barrier_eV": {"r²SCAN": 1.37, "PBEsol": 1.45, "RPBE": 1.06}, "end_over_start_eV": {"r²SCAN": -0.28, "PBEsol": -0.04, "RPBE": -0.11}, "substitution_energy_eV": {"r²SCAN": -1.11, "PBEsol": -1.05, "RPBE": -1.05}, "binding_to_the_vacancy_eV": {"r²SCAN": 0.33, "PBEsol": 0.3, "RPBE": 0.34}, "activation_over_the_host's_own_atom_eV": {"r²SCAN": -1.06, "PBEsol": -0.99, "RPBE": -1.08}, "barrier_of_the_host's_own_atom_eV": {"r²SCAN": 2.1, "PBEsol": 2.14, "RPBE": 1.8}, "vacancy's_formation_energy_with_no_guest_eV": {"r²SCAN": 0.29, "PBEsol": 0.33, "RPBE": -0.15}, "log10_of_the_hop's_rate_per_s": {"100 °C": {"r²SCAN": -5.6, "PBEsol": -6.7, "RPBE": -1.4, "spread": 5.3}, "400 °C": {"r²SCAN": 2.9, "PBEsol": 2.3, "RPBE": 5.2, "spread": 2.9}}, "in_r²SCAN": {"with_no_vacancy": {"distance_from_the_site_Å": 0.1, "neighbours": {"N": {"count": 5, "shortest_Å": 2.1, "mean_Å": 2.23}, "Ta": {"count": 13, "shortest_Å": 2.9, "mean_Å": 3.29}}, "charge_e": 1.81, "volume_Å³": 12.0, "moment_μB": 0.0}, "at_the_start": {"neighbours": {"N": {"count": 5, "shortest_Å": 2.1, "mean_Å": 2.25}, "Ta": {"count": 11, "shortest_Å": 3.01, "mean_Å": 3.27}}, "charge_e": 1.96, "volume_Å³": 12.2, "moment_μB": 0.0, "atoms_near": "N -1.11 1.64 -0.68; N 0.66 -0.97 1.84; N 1.63 -1.02 -1.02; N -1.10 -1.89 -0.23; N -0.15 1.58 2.05; Ta -1.62 -1.06 -2.30; Ta 1.94 0.89 2.12; Ta 1.09 0.14 -2.86; Ta -2.92 -1.11 0.41; Ta 0.51 -2.83 -1.33; O 1.75 2.63 0.30; O 1.19 2.02 -2.19; Ta -0.41 3.14 0.56; Ta 2.73 -1.71 0.61; Ta -0.78 -0.01 3.25; O 3.25 0.46 0.67; Ta -0.38 -2.89 1.81; N -3.23 0.09 -1.40"}, "at_the_top": {"neighbours": {"N": {"count": 2, "shortest_Å": 2.13, "mean_Å": 2.28}, "O": {"count": 4, "shortest_Å": 2.08, "mean_Å": 2.21}, "Ta": {"count": 8, "shortest_Å": 2.75, "mean_Å": 3.3}}, "charge_e": 2.27, "volume_Å³": 11.4, "moment_μB": 0.0, "atoms_near": "O 0.23 1.89 0.84; O -0.61 0.92 -1.77; O 1.60 -0.39 1.31; N -0.03 -2.09 -0.38; N -2.39 0.41 0.09; O 1.49 -0.78 -1.96; Ta -0.82 -1.16 -2.36; Ta 0.24 -0.27 3.08; Ta -1.89 2.06 1.38; O 2.10 2.04 -1.08; Ta 0.93 -2.81 1.39; N -0.87 -2.01 2.44; Ta -2.42 1.76 -1.45; Ta 0.49 3.22 -0.82; N -1.82 0.57 2.88"}, "moving_most_across_the_top": "the guest", "at_the_end": {"neighbours": {"N": {"count": 1, "shortest_Å": 2.46, "mean_Å": 2.46}, "O": {"count": 6, "shortest_Å": 2.0, "mean_Å": 2.13}, "Ta": {"count": 9, "shortest_Å": 3.04, "mean_Å": 3.43}}, "charge_e": 2.59, "volume_Å³": 9.9, "moment_μB": 0.0}, "jump_Å": 3.33, "neighbours_left_behind": 12, "other_atoms_that_moved_over_1_Å": [], "band": [[0.0, 0.0], [0.1, 0.24], [0.4, 0.37], [1.0, 0.52], [1.1, 0.82], [1.2, 0.81], [2.0], [2.7, 0.3], [3.1, -0.19], [3.3, -0.35], [3.3, -0.44]], "moved_with_spin": false, "rise_in_the_cell's_pressure_from_start_to_top_GPa": 1.75, "estimated_change_at_a_relaxed_volume_eV": {"barrier": -0.01}}}, {"hop": 2, "cell": 1, "between_sites_of": "Ta", "barrier_eV": {"r²SCAN": 0.77, "PBEsol": 1.04, "RPBE": 0.84}, "end_over_start_eV": {"r²SCAN": -1.56, "PBEsol": -1.35, "RPBE": -1.23}, "substitution_energy_eV": {"r²SCAN": -0.4, "PBEsol": -0.49, "RPBE": -0.4}, "binding_to_the_vacancy_eV": {"r²SCAN": 0.03, "PBEsol": 0.09, "RPBE": -0.05}, "activation_over_the_host's_own_atom_eV": {"r²SCAN": -0.99, "PBEsol": -0.86, "RPBE": -0.86}, "barrier_of_the_host's_own_atom_eV": {"r²SCAN": 1.73, "PBEsol": 1.81, "RPBE": 1.76}, "vacancy's_formation_energy_with_no_guest_eV": {"r²SCAN": 1.15, "PBEsol": 1.38, "RPBE": 0.66}, "log10_of_the_hop's_rate_per_s": {"100 °C": {"r²SCAN": 2.5, "PBEsol": -1.1, "RPBE": 1.5, "spread": 3.6}, "400 °C": {"r²SCAN": 7.4, "PBEsol": 5.4, "RPBE": 6.8, "spread": 2.0}}, "in_r²SCAN": {"with_no_vacancy": {"distance_from_the_site_Å": 0.1, "neighbours": {"N": {"count": 3, "shortest_Å": 2.17, "mean_Å": 2.27}, "Ta": {"count": 11, "shortest_Å": 2.85, "mean_Å": 3.07}}, "charge_e": 1.33, "volume_Å³": 13.5, "moment_μB": 0.0}, "at_the_start": {"neighbours": {"N": {"count": 4, "shortest_Å": 2.1, "mean_Å": 2.43}, "Ta": {"count": 11, "shortest_Å": 2.92, "mean_Å": 3.13}}, "charge_e": 1.47, "volume_Å³": 13.8, "moment_μB": 0.0}, "at_the_top": {"neighbours": {"N": {"count": 2, "shortest_Å": 2.05, "mean_Å": 2.06}, "Ta": {"count": 12, "shortest_Å": 2.77, "mean_Å": 3.46}}, "charge_e": 1.61, "volume_Å³": 16.4, "moment_μB": 0.0, "atoms_near": "N 1.38 0.86 -1.25; N -2.06 -0.19 -0.07; Ta 2.21 -0.65 1.54; Ta 0.11 1.61 -2.61; Ta -2.05 -1.34 1.97; Ta 2.70 -0.61 -1.74; N 0.45 3.21 0.54; N -1.44 2.55 -1.58; N -1.66 -2.97 0.70; Ta -2.73 0.70 -2.03; Ta 1.19 2.43 2.26; Ta -2.81 -2.03 -0.83"}, "moving_most_across_the_top": "the guest", "at_the_end": {"neighbours": {"N": {"count": 5, "shortest_Å": 2.11, "mean_Å": 2.24}, "Ta": {"count": 12, "shortest_Å": 2.97, "mean_Å": 3.25}}, "charge_e": 1.98, "volume_Å³": 11.7, "moment_μB": 0.0}, "jump_Å": 2.7, "neighbours_left_behind": 9, "other_atoms_that_moved_over_1_Å": [], "band": [[0.0, 0.0], [0.2, 0.01], [0.3, 0.05], [0.4, 0.08], [0.5, 0.15], [0.8, 0.47], [1.4, 0.8], [2.0, 0.25], [2.5, -0.46], [2.6, -1.3], [2.7, -1.45]], "moved_with_spin": false, "rise_in_the_cell's_pressure_from_start_to_top_GPa": 1.15, "estimated_change_at_a_relaxed_volume_eV": {"barrier": -0.01}}}, {"hop": 3, "cell": 2, "between_sites_of": "Ta", "barrier_eV": {"r²SCAN": 0.34, "PBEsol": 0.19, "RPBE": 0.27}, "end_over_start_eV": {"r²SCAN": -0.68, "PBEsol": -0.65, "RPBE": -0.59}, "substitution_energy_eV": {"r²SCAN": -0.72, "PBEsol": -0.64, "RPBE": -0.69}, "binding_to_the_vacancy_eV": {"r²SCAN": 0.44, "PBEsol": 0.34, "RPBE": 0.29}, "activation_over_the_host's_own_atom_eV": {"r²SCAN": -0.83, "PBEsol": -0.78, "RPBE": -0.77}, "barrier_of_the_host's_own_atom_eV": {"r²SCAN": 0.73, "PBEsol": 0.62, "RPBE": 0.75}, "vacancy's_formation_energy_with_no_guest_eV": {"r²SCAN": 0.76, "PBEsol": 0.92, "RPBE": 0.44}, "log10_of_the_hop's_rate_per_s": {"100 °C": {"r²SCAN": 8.3, "PBEsol": 10.4, "RPBE": 9.3, "spread": 2.1}, "400 °C": {"r²SCAN": 10.6, "PBEsol": 11.7, "RPBE": 11.1, "spread": 1.1}}, "in_r²SCAN": {"with_no_vacancy": {"distance_from_the_site_Å": 0.1, "neighbours": {"N": {"count": 3, "shortest_Å": 2.1, "mean_Å": 2.21}, "O": {"count": 2, "shortest_Å": 2.18, "mean_Å": 2.28}, "Ta": {"count": 8, "shortest_Å": 2.76, "mean_Å": 2.98}}, "charge_e": 1.76, "volume_Å³": 11.7, "moment_μB": 0.0}, "at_the_start": {"neighbours": {"N": {"count": 3, "shortest_Å": 2.08, "mean_Å": 2.1}, "O": {"count": 2, "shortest_Å": 2.54, "mean_Å": 2.61}, "Ta": {"count": 11, "shortest_Å": 2.9, "mean_Å": 3.35}}, "charge_e": 1.96, "volume_Å³": 13.1, "moment_μB": 0.0, "atoms_near": "N 0.10 0.27 2.06; N 2.03 -0.47 0.30; N -1.81 -1.00 -0.41; O 1.48 0.93 -1.85; O 0.36 -2.65 0.02; Ta 2.39 1.65 0.00; Ta -2.07 -0.06 -2.16; Ta -0.11 2.24 -2.12; Ta 1.83 -0.92 2.33; Ta -0.78 -2.65 -1.77; Ta 2.31 -2.30 -0.66; Ta 0.85 -0.65 -3.19; Ta 1.02 2.03 2.68"}, "at_the_top": {"neighbours": {"N": {"count": 3, "shortest_Å": 2.02, "mean_Å": 2.13}, "O": {"count": 1, "shortest_Å": 2.62, "mean_Å": 2.62}, "Ta": {"count": 10, "shortest_Å": 2.95, "mean_Å": 3.36}}, "charge_e": 1.96, "volume_Å³": 13.3, "moment_μB": 0.0, "atoms_near": "N 0.52 -0.10 1.95; N -1.24 -1.53 -0.73; N 2.09 -0.88 -0.04; O -2.20 1.38 0.32; Ta -1.51 -0.55 -2.48; Ta 2.76 1.10 -0.35; Ta 0.49 1.73 -2.48; O 2.15 0.52 -2.31; N -0.86 2.90 -1.05; N -0.26 2.63 1.88; Ta 2.23 -1.31 1.96; Ta 0.89 3.24 0.11; Ta 1.56 1.61 2.51; O 0.85 -3.30 -0.32; Ta -2.75 -2.21 0.34"}, "moving_most_across_the_top": "the guest", "at_the_end": {"neighbours": {"N": {"count": 5, "shortest_Å": 2.13, "mean_Å": 2.35}, "O": {"count": 1, "shortest_Å": 2.13, "mean_Å": 2.13}, "Ta": {"count": 12, "shortest_Å": 3.03, "mean_Å": 3.36}}, "charge_e": 2.05, "volume_Å³": 12.2, "moment_μB": 0.0}, "jump_Å": 1.75, "neighbours_left_behind": 6, "other_atoms_that_moved_over_1_Å": [], "band": [[0.0, 0.0], [0.1, 0.05], [0.3, 0.17], [0.8, 0.39], [1.3, -0.11], [1.6, -0.53], [1.8, -0.71]], "moved_with_spin": false, "rise_in_the_cell's_pressure_from_start_to_top_GPa": 0.07, "estimated_change_at_a_relaxed_volume_eV": {"barrier": 0.0}}}, {"hop": 4, "cell": 3, "between_sites_of": "Ta", "barrier_eV": {"r²SCAN": 0.91, "PBEsol": 1.0, "RPBE": 1.02}, "end_over_start_eV": {"r²SCAN": 0.43, "PBEsol": 0.11, "RPBE": 0.52}, "substitution_energy_eV": {"r²SCAN": -0.59, "PBEsol": -0.57, "RPBE": -0.55}, "binding_to_the_vacancy_eV": {"r²SCAN": 0.71, "PBEsol": 0.62, "RPBE": 0.64}, "activation_over_the_host's_own_atom_eV": {"r²SCAN": -1.22, "PBEsol": -0.96, "RPBE": -1.12}, "barrier_of_the_host's_own_atom_eV": {"r²SCAN": 1.41, "PBEsol": 1.34, "RPBE": 1.49}, "vacancy's_formation_energy_with_no_guest_eV": {"r²SCAN": -0.07, "PBEsol": 0.82, "RPBE": -0.15}, "log10_of_the_hop's_rate_per_s": {"100 °C": {"r²SCAN": 0.6, "PBEsol": -0.7, "RPBE": -0.9, "spread": 1.5}, "400 °C": {"r²SCAN": 6.3, "PBEsol": 5.6, "RPBE": 5.5, "spread": 0.8}}, "in_r²SCAN": {"with_no_vacancy": {"distance_from_the_site_Å": 0.2, "neighbours": {"N": {"count": 5, "shortest_Å": 2.17, "mean_Å": 2.37}, "O": {"count": 1, "shortest_Å": 2.31, "mean_Å": 2.31}, "Ta": {"count": 12, "shortest_Å": 2.81, "mean_Å": 3.18}}, "charge_e": 1.71, "volume_Å³": 11.5, "moment_μB": 0.0, "cell's_moment_μB": 0.3}, "at_the_start": {"neighbours": {"N": {"count": 3, "shortest_Å": 2.09, "mean_Å": 2.18}, "O": {"count": 1, "shortest_Å": 2.07, "mean_Å": 2.07}, "Ta": {"count": 11, "shortest_Å": 3.01, "mean_Å": 3.35}}, "charge_e": 1.99, "volume_Å³": 12.4, "moment_μB": 0.0, "atoms_near": "O 0.78 -1.83 0.58; N 1.60 1.28 0.41; N -2.10 0.14 0.51; N -0.49 -0.96 -2.01; Ta -2.61 -0.21 -1.49; Ta -0.86 -2.71 -1.03; Ta 1.33 2.35 -1.40; Ta 1.14 1.53 2.37; N -0.27 3.05 -0.21; Ta -1.75 0.66 2.49; O -1.46 -1.43 2.36; Ta 0.63 -1.63 2.74; N -0.60 1.93 -2.59; Ta -2.79 -1.90 0.79; Ta 0.52 0.41 -3.42"}, "at_the_top": {"neighbours": {"N": {"count": 2, "shortest_Å": 2.04, "mean_Å": 2.14}, "O": {"count": 1, "shortest_Å": 2.06, "mean_Å": 2.06}, "Ta": {"count": 10, "shortest_Å": 2.96, "mean_Å": 3.27}}, "charge_e": 1.77, "volume_Å³": 14.5, "moment_μB": 0.0}, "moving_most_across_the_top": "the guest", "at_the_end": {"neighbours": {"N": {"count": 4, "shortest_Å": 2.11, "mean_Å": 2.3}, "O": {"count": 1, "shortest_Å": 2.03, "mean_Å": 2.03}, "Ta": {"count": 12, "shortest_Å": 2.95, "mean_Å": 3.33}}, "charge_e": 1.96, "volume_Å³": 12.4, "moment_μB": 0.0}, "jump_Å": 1.63, "neighbours_left_behind": 4, "other_atoms_that_moved_over_1_Å": ["N 1.2"], "band": [[0.0, 0.0], [0.4, 0.29], [0.4, 0.57], [0.1, 0.66], [0.3, 0.82], [0.8, 0.83], [1.5, 0.58], [1.7, 0.4], [1.7, 0.26], [1.7, 0.51], [1.6, 0.38]], "band's_warnings": ["neb_end_point"], "moved_with_spin": false, "rise_in_the_cell's_pressure_from_start_to_top_GPa": -0.13, "estimated_change_at_a_relaxed_volume_eV": {"barrier": 0.0}}}], "run_times": ["r²SCAN relaxations and elastic bands in our DFT code, for a hop into a vacancy, 4 runs (111 atoms): 40 to 63 s each on one H200.", "searches for lower electronic states, and single points in r²SCAN, PBEsol and RPBE, in our DFT code, 6 runs (111 to 112 atoms): 53 to 161 s each on one H200.", "a search for paths on the learned potential PET-MAD-S 1.6, 4 runs (111 atoms): 605 to 912 s each on 4 vCPUs (AMD EPYC).", "r²SCAN relaxations and elastic bands in our DFT code, for a hop into a vacancy, 4 runs (111 atoms): 34 to 64 s each on one H100.", "searches for lower electronic states, and single points in r²SCAN, PBEsol and RPBE, in our DFT code, 9 runs (111 to 112 atoms): 50 to 151 s each on one H100.", "r²SCAN relaxations in our DFT code, of a guest on the host's site, 4 runs (112 atoms): 244 to 366 s each on 8 vCPUs (AMD EPYC, AMD EPYC 9755).", "r²SCAN relaxation of an element's crystal in our DFT code, 2 runs (1 to 2 atoms): 19 to 49 s each on 8 vCPUs (AMD EPYC, Intel Xeon).", "PBEsol relaxation of an element's crystal in our DFT code, 2 runs (1 to 2 atoms): 14 to 38 s each on 8 vCPUs (AMD EPYC, Intel Xeon).", "RPBE relaxation of an element's crystal in our DFT code, 2 runs (1 to 2 atoms): 14 to 47 s each on 8 vCPUs (AMD EPYC, Intel Xeon)."]}